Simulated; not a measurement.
{"formula": "BaCaZnSb2", "space_group": "Cmc2_1", "property": "dielectric response", "method": {"name": "r²SCAN perturbation theory for the field, and r²SCAN+rVV10 finite displacements for the vibrations, at 0 K", "program": "dft", "known_error": "In our tests against measurements, in r²SCAN, electronic permittivities of main-group and closed-shell compounds were typically 4% too high (65 crystals), and static ones under 20 were 4% off (85, mostly measured at room temperature)."}, "notes": ["In our tests on crystals that have gaps under 1.5 eV and no Pb or Bi, the electronic permittivity was up to 40% off.", "The indices and the reflectance, at normal incidence, hold well below the gap and above the vibrations, and the polarisability is by Clausius and Mossotti's relation. A single permittivity is a mean over directions, and the single index and the reflectance follow from the mean electronic permittivity. The principal indices are listed lowest first, and the birefringence is their spread.", "Tensors have x along a and y in the plane of a and b, and a Born tensor is that of the atom at its site's listed position, with a row for each direction of the field. An element's sites are numbered in the structure's order.", "The listed frequencies are harmonic, at Γ and transverse, with each degenerate set given once. Stability away from Γ wasn't calculated.", "The static permittivity is for a cell that keeps its shape, so it leaves out any part from a piezoelectric strain.", "The values leave out spin–orbit coupling.", "The remaining notes are on the crystal's structure and ground state.", "With spin–orbit coupling a gap in r²SCAN+rVV10 is usually too narrow, so it needn't be nearer the real one than the gap without."], "caution": "Some of these results are doubtful; see the notes after them.", "values": {"static_permittivity": 18.3, "electronic_permittivity": 11.1, "ionic_permittivity": 7.19, "refractive_index": 3.33, "principal_refractive_indices": [3.303, 3.308, 3.383], "birefringence": 0.08, "reflectance_below_the_gap": 0.29, "electronic_polarisability_Å3_per_formula_unit": 28.6, "static_permittivity_tensor": [[17.0, 0, 0], [0, 18.8, 0], [0, 0, 19.1]], "electronic_permittivity_tensor": [[11.4, 0, 0], [0, 10.9, 0], [0, 0, 10.9]], "born_charges_e": [{"site": "Ba", "mean": 2.78, "tensor": [[2.33, 0, 0], [0, 3.82, 0.33], [0, 0.47, 2.18]]}, {"site": "Ca", "mean": 2.01, "tensor": [[2.39, 0, 0], [0, 1.46, 0.28], [0, 0.06, 2.17]]}, {"site": "Zn", "mean": 1.65, "tensor": [[2.01, 0, 0], [0, 1.29, 0.21], [0, -0.15, 1.64]]}, {"site": "Sb1", "mean": -3.2, "tensor": [[-3.36, 0, 0], [0, -3.41, 0.16], [0, -0.1, -2.83]]}, {"site": "Sb2", "mean": -3.23, "tensor": [[-3.36, 0, 0], [0, -3.16, -0.26], [0, -0.17, -3.16]]}], "infrared_active_frequencies_cm-1": [52, 59, 62, 79, 81, 81, 87, 95, 97, 106, 109, 121, 127, 129, 134, 152, 156, 172, 179, 182, 197, 232], "permittivity_that_each_adds": [0.73, 0.09, 0.18, 0.26, 0.26, 0.01, 0.04, 0.35, 0.25, 0.07, 1.53, 0.03, 0.09, 0.03, 0.62, 0.32, 1.18, 0.24, 0.28, 0.26, 0.38, 0.0], "other_optical_frequencies_cm-1": [56, 81, 117, 152, 178], "highest_polar_longitudinal_frequency_cm-1": 233}, "structure": {"cell": {"a": 4.639, "b": 18.239, "c": 7.35}, "sites": [["Ba", "4a", 0, 0.2018, 0], ["Ca", "4a", 0, 0.0165, 0.2797], ["Zn", "4a", 0, 0.4121, 0.1242], ["Sb", "4a", 0, 0.1572, 0.5261], ["Sb", "4a", 0, 0.4409, 0.5009]], "relaxed_in": "r²SCAN+rVV10", "starting_structure": "a guess, made by putting other elements into another crystal's structure, and relaxing or resizing it with learned potentials"}, "ground_state": {"method": "r²SCAN+rVV10", "program": "dft", "energy_above_hull_meV_per_atom": 0, "magnetic_order": "none"}, "notes_on_the_results": {"notes": ["The least direct gap is only 0.55 eV in r²SCAN+rVV10, whose gaps are usually too narrow, so the electronic permittivity and the figures that grow with it may be too large. In our tests r²SCAN's ε∞ was 7% above measurement in GaAs, but 29% in Cu₂O, whose band edge has d states.", "Of the 7.19 that the ions add to the mean permittivity, 1.53 comes from the vibration at 109 cm⁻¹ (kinetic energy 56% Ba and 37% Sb), 1.18 from that at 156 cm⁻¹ (57% Zn and 39% Sb) and 0.73 from that at 52 cm⁻¹ (63% Ba, 17% Sb and 16% Zn). The polar vibrations' mean frequency, weighted by what each adds and taken over inverse squares, is 97 cm⁻¹.", "The lowest optical vibration's kinetic energy is 63% Ba, 17% Sb and 16% Zn, and the highest one's 95% Ca.", "The remaining notes are on the crystal's structure and ground state.", "In r²SCAN+rVV10, a gap as narrow as this crystal's is often half the real one, or less."]}, "run_times": {"this_property": ["r²SCAN+rVV10 finite-difference Γ-point phonons with their ground state (10 atoms, 120 k-points): 82 s on 16 vCPUs (AMD EPYC).", "r²SCAN DFPT permittivity and Born charges with their ground state (10 atoms, 120 k-points, further k-points of its own for the field's response): 79 s on 16 vCPUs (AMD EPYC).", "Together these used 43 vCPU-minutes."]}}